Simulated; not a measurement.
{"formula": "GaAl2As3", "space_group": "Cc", "property": "point defect", "of": {"defect": "As vacancy", "site": ["As", "4a", 0.3745, 0.4166, 0.1248]}, "method": {"name": "r²SCAN supercell at one k-point, searched from several starting structures in PBEsol, corrected for its size, and set against HSE06's band edges", "program": "VASP 6.6.1, with our DFT code for the band edges and the permittivity, and pydefect 0.10.1 for the correction", "known_error": "Seven anion vacancies' levels were 0.6 eV from measured ones on average; formation energies were 0.5 eV off for Schottky and Frenkel pairs, nearly all in halides, and a like calculation of neutral oxygen vacancies was 0.8 eV off."}, "notes": ["Charges from +3 to −3 were calculated, in a supercell of 48 atoms whose images lie 10.6 Å apart. There, at one mean-value k-point, away from Γ, VASP relaxed 21 defect structures with PBEsol, and then, with r²SCAN, the best at each charge that the defect held. A relaxation stops, often at its first step in the second functional, once it is predicted to gain under 4 meV more in the first or 8 meV in the second, and that gain is counted. One that runs out of steps may have up to 50 meV left. The size correction (after Kumagai and Oba) uses a static permittivity of 11.2. Of three sites it is on the one that is lowest at a charge of +3, by 0.20 and 0.21 eV in PBEsol. Its other charges were started only there, and on another site its levels may differ.", "The remaining notes are on the crystal's structure and ground state.", "The gap in r²SCAN is typically 20 to 30% too narrow, by our tests."], "caution": "Some of these results are doubtful; see the notes after them.", "structure": {"cell": {"a": 6.948, "b": 12.043, "c": 6.948, "beta": 109.41}, "sites": [["Ga", "4a", 0, 0.0831, 0], ["Al", "4a", 0.0001, 0.2499, 0.4999], ["Al", "4a", 0.4993, 0.0834, 0.4999], ["As", "4a", 0.3745, 0.4166, 0.1248], ["As", "4a", 0.3749, 0.2501, 0.6251], ["As", "4a", 0.3752, 0.0834, 0.125]], "relaxed_in": "r²SCAN", "starting_structure": "a calculated one from the Alexandria database"}, "values": {"host_band_gap_eV": 2.08, "stable_charges": [3, 1, 0, -1, -2, -3], "further_charges_may_be_stable": true, "transition_levels": [{"charges": "+3/+1", "above_valence_band_eV": 0.18, "below_conduction_band_eV": 1.89}, {"charges": "+1/0", "above_valence_band_eV": 0.94, "below_conduction_band_eV": 1.14}, {"charges": "0/-1", "above_valence_band_eV": 1.04, "below_conduction_band_eV": 1.03}, {"charges": "-1/-2", "above_valence_band_eV": 1.72, "below_conduction_band_eV": 0.36}, {"charges": "-2/-3", "above_valence_band_eV": 2.0, "below_conduction_band_eV": 0.08}], "formation_energy_with_fermi_level_at_valence_band_top_eV": {"+3": 1.89, "+2": 2.16, "+1": 2.25, "0": 3.2, "-1": 4.24, "-2": 5.96, "-3": 7.95}, "formation_energy_with_fermi_level_in_mid_gap_eV": 3.2, "growth_for_these_energies": {"favours_the_defect": "most", "chemical_potentials_from_elements_at_0_K_eV": {"As": -0.91}, "in_equilibrium_with": ["elemental Ga", "solid GaAs from the Materials Project"]}, "opposite_growth": {"chemical_potentials_from_elements_at_0_K_eV": {"As": 0.0}, "in_equilibrium_with": ["elemental As"], "adds_to_formation_energy_eV": 0.91}, "unpaired_electrons": {"+3": 0, "+1": 0, "0": 1, "-1": 0, "-2": 1, "-3": 0}, "capture_of_a_carrier": {"charge_before": -1, "captures": "hole", "zero_phonon_line_eV": 1.04, "relaxation_energy_eV": 0.48, "mean_phonon_energy_meV": 15, "huang_rhys_factor": 31.1, "classical_barrier_to_nonradiative_capture_eV": 0.17, "emission_peak_if_radiative_eV": 0.56, "emission_width_at_300_K_eV": 0.38}}, "ground_state": {"method": "r²SCAN", "program": "our DFT code", "energy_above_hull_meV_per_atom": 3, "magnetic_order": "none"}, "notes_on_the_results": {"notes": ["Aligned by the mean electrostatic potential, HSE06's valence-band top lies 0.21 eV below r²SCAN's, and its conduction-band bottom 0.08 eV above r²SCAN's, whose gap is 1.79 eV with the supercell's settings. Unless it is said below, a deep level stays put while those edges move, so its depth changes by that edge's shift.", "The level (+3/+1) takes more than one electron at once, but there the charge +2 lies 0.09 eV higher, so near that a negative U isn't shown.", "At a charge of +3, its 2 nearest Ga (at first 2.46 Å away) move about 0.55 Å outwards, and its 2 nearest Al (at first 2.46 Å away) move about 0.55 Å outwards. At a charge of +1, its 2 nearest Ga (at first 2.46 Å away) move by up to 0.5 Å outwards and 0.3 Å inwards, and its 2 nearest Al (at first 2.46 Å away) move about 0.25 Å inwards. At a charge of 0, with one unpaired electron and 53% of the atoms' spin on one Ga and one Al, its 2 nearest Ga (at first 2.46 Å away) move by up to 0.3 Å outwards and 0.3 Å inwards, and its 2 nearest Al (at first 2.46 Å away) move by 0.3 to 0.6 Å inwards. At a charge of −1, its 2 nearest Ga (at first 2.46 Å away) move about 0.4 Å inwards, and its 2 nearest Al (at first 2.46 Å away) move about 0.4 Å inwards. At a charge of −2, with one unpaired electron and 33% of the atoms' spin on one Ga, one Al atom nearby moves 1.0 Å towards the site, and then has 3 As at 2.66 to 2.75 Å, 2 Ga at 2.72 to 3.08 Å and 1 Al at 2.79 Å.", "These energies put the crystal 3 meV per atom above its competing phases of other formulas, which is within the functional's error, so it is taken as level with them, which narrows the chemical potentials' range or fixes them.", "At a charge of −1 the defect can capture a hole from the valence-band top, which frees 1.04 eV. The atoms then move, by 10.7 amu^½ Å in mass-weighted distance, and give 0.48 eV to phonons, so the emission peaks at 0.56 eV. Of that relaxation, 0.03 eV is the correction for the cell's size, mostly for the ions' polarisation beyond it. The motion and its forces are only those within the cell. By the forces that set off that motion, the phonons' mean energy is 15 meV, and so the Huang–Rhys factor is 31. That makes the band 0.20 eV wide at half its height in the cold, and 0.38 eV at 300 K. The two states' parabolas cross 0.17 eV up, which is the classical barrier to capture without light. Any error in HSE06's gap passes into these energies. Stiff modes rule the phonons' mean energy, so the Huang–Rhys factor is a lower bound. In our tests in GaN, this method's emission peaks were 0.15 to 0.9 eV too low.", "That near the valence-band top, and at so high a charge, (+3/+1) may not lie in the gap at all, given the error of the correction for the cell's size. That near the conduction-band bottom, and at so high a charge, (−2/−3) may not lie in the gap at all, given the error of the correction for the cell's size.", "The size correction reaches 1.9 eV, so the energy at a charge of −3 is less sure. The level (+3/+1) lies inside r²SCAN's own valence band, and would leave the gap if it moved with that edge to HSE06's. The charge 0 is stable by only 0.05 eV, which is within this method's error, so it may not be stable at all. Its structure at a charge of −3 isn't described here, and may differ by bonds that are broken or made. Only the nearest neighbours are listed, so longer bonds may be left out."]}, "run_times": {"this_property": ["Our DFT code, r²SCAN single point (12 atoms, 36 k-points): 12 s on 4 vCPUs (AMD EPYC).", "Our DFT code, HSE06 single point with band energies (12 atoms, 36 k-points, bands at 1 k-point): 69 s on 16 vCPUs (AMD EPYC).", "Our DFT code, r²SCAN single point with band energies (12 atoms, 80 k-points, bands at 4 k-points): 15 s on 4 vCPUs (AMD EPYC).", "Our DFT code, r²SCAN DFPT Γ-point phonons, permittivity and Born charges with their ground state (12 atoms, 4×4×4 k-mesh, 6×6×6 k-mesh for the density and further k-points of its own for the field's response): 83 s on 16 vCPUs (AMD EPYC).", "pydefect, finite-size charge corrections, 25 runs: 2 to 3 s each on 4 vCPUs, summing to 56 s.", "Its runs, timed or not, include those on the perfect crystal, and any on an element, but not those behind its hull of competing phases."]}}